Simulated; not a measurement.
{"formula": "ZnIn2", "space_group": "I4/mcm", "property": "Bader charges", "method": {"name": "r²SCAN, with Bader's analysis of the density", "program": "our DFT code", "known_error": "In our tests on over 100 crystals, our DFT code's and VASP's mean charges of an element differed by 0.01 e in the median, and by about 0.3 e at most, in perchlorates, where our DFT code's match a calculation with all the electrons."}, "notes": ["A Bader charge is not an oxidation state: in a salt it's usually smaller, and in an alloy it also counts how the atoms share the space.", "Our own script averages the atoms' charges, and gives any maximum of the density on a bond between two like atoms of a non-metal or metalloid to those atoms.", "Electrons between the atoms, as in an electride, count as an atom's unless the density has a maximum there."], "values": {"mean_charges_e": {"Zn": -0.15, "In": 0.07}, "mean_basin_volumes_Å3": {"Zn": 17.3, "In": 24.5}}, "structure": {"cell": {"a": 7.106, "c": 5.25}, "sites": [["Zn", "4a", 0, 0, 0.25], ["In", "8h", 0.1556, 0.6556, 0]], "relaxed_in": "r²SCAN", "starting_structure": "a calculated one from the Alexandria database"}, "ground_state": {"method": "r²SCAN", "program": "our DFT code", "energy_above_hull_meV_per_atom": 38, "magnetic_order": "none"}, "notes_on_the_results": {"notes": ["The remaining notes are on the crystal's structure and ground state.", "The crystal lies 38 meV per atom above another structure of this formula, one from Alexandria in space group Fm-3m."]}, "run_times": {"this_property": ["Our DFT code, r²SCAN single point with Bader charges (6 atoms, 640 k-points): 12 s on 4 vCPUs (AMD EPYC)."]}}